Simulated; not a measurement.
{"formula": "Zn4SeS3", "space_group": "R3m", "property": "point defect", "of": {"defect": "interstitial S"}, "method": {"name": "HSE06 supercell at one k-point, with the atoms held where r²SCAN left them after a search in PBEsol, and corrected for its size", "program": "VASP 6.6.1, with our DFT code for the band gap and the permittivities, and pydefect 0.10.1 for the correction", "known_error": "This sort of defect wasn't checked systematically, but donors' levels deeper than 0.1 eV were 0.3 eV from measured ones on average, and anion vacancies' 0.5 eV."}, "notes": ["VASP then ran HSE06 on six of the defect's structures and on the perfect cell, with the atoms held. Those are the states that were stable in r²SCAN or might become so, and the hybrid hasn't tested any other charge. The valence-band top is the perfect cell's highest level, moved by r²SCAN's step from its k-point to the true top, and the gap of 2.7 eV is HSE06's by our DFT code.", "Each charge's spin was chosen in PBEsol, at a k-point that splits degenerate levels, so a higher one may be the true one. Only its likeliest places were calculated, so a lower one may have been missed. Only the nearest neighbours are listed, so longer bonds may be left out.", "The remaining notes are on the crystal's structure and ground state.", "The gap in r²SCAN is typically 20 to 30% too narrow, by our tests."], "caution": "Some of these results are doubtful; see the notes after them.", "structure": {"cell": {"a": 3.859, "c": 37.837}, "sites": [["Zn", "3a", 0, 0, 0], ["Zn", "3a", 0, 0, 0.2445], ["Zn", "3a", 0, 0, 0.4963], ["Zn", "3a", 0, 0, 0.748], ["Se", "3a", 0, 0, 0.3092], ["S", "3a", 0, 0, 0.0615], ["S", "3a", 0, 0, 0.558], ["S", "3a", 0, 0, 0.8097]], "relaxed_in": "r²SCAN", "starting_structure": "a calculated one from the Alexandria database"}, "values": {"host_band_gap_eV": 2.72, "stable_charges": [1, 0], "transition_levels": [{"charges": "+1/0", "above_valence_band_eV": 0.1, "below_conduction_band_eV": 2.62}]}, "ground_state": {"method": "r²SCAN", "program": "our DFT code", "energy_above_hull_meV_per_atom": 10, "magnetic_order": "none"}, "notes_on_the_results": {"notes": ["Charges from +2 to −2 were calculated, in a supercell of 56 atoms whose images lie 10.2 Å apart. There, at one mean-value k-point, away from Γ, VASP relaxed 17 defect structures with PBEsol, and then, with r²SCAN, the best at each charge that the defect held. A relaxation stops, often at its first step in the second functional, once it is predicted to gain under 4 meV more in the first or 8 meV in the second, and that gain is counted. One that runs out of steps may have up to 50 meV left. The size correction (after Kumagai and Oba) uses a static permittivity of 8.8.", "As the Fermi level rises through the gap, the defect's charge goes from +1 to 0. (+1/0) lies 0.10 eV above the valence-band top and 2.62 eV below the conduction-band bottom. No negative state was found to be stable in the gap (though the crossing (0/−2) lies only 0.11 eV inside the conduction band).", "Counting from the valence-band top, the study from r²SCAN's energies, in the same gap, has (+1/0) at 0.19 eV; (0/−2) at 2.71 eV.", "At a charge of 0, it has 1 S at 2.03 Å and 2 Zn at 2.27 to 2.32 Å, and one S atom has moved 1.0 Å away from it. At a charge of +1, with one unpaired electron and 66% of the atoms' spin on two S, it has 1 S at 1.98 Å and 1 Zn at 2.32 Å, and one S atom has moved 0.9 Å away from it.", "The level (+1/0) lies so near the valence-band top that the charge +1 may not be stable. HSE06 often makes so wide a gap too narrow, by a few tenths of an eV or, in the widest, by over 2 eV, so levels may lie further from one edge or both than is given, and one just inside the true gap may be missed."]}, "run_times": {"this_property": ["Our DFT code, r²SCAN single point (8 atoms, 100 k-points): 6 s on 4 vCPUs (AMD EPYC).", "Our DFT code, HSE06 single point (8 atoms, 100 k-points): 10 min on 16 vCPUs (AMD EPYC).", "Our DFT code, r²SCAN single point with band energies (8 atoms, 128 k-points, bands at 4 k-points): 7 s on 4 vCPUs (Intel Xeon 6975P-C).", "Our DFT code, r²SCAN DFPT Γ-point phonons, permittivity and Born charges with their ground state (8 atoms, 98 k-points, 392-point k-mesh for the density and further k-points of its own for the field's response): 34 s on 16 vCPUs (AMD EPYC).", "pydefect, finite-size charge corrections, 27 runs: 2 to 4 s each on 4 vCPUs, summing to 70 s.", "Its runs, timed or not, include those on the perfect crystal, and the semilocal search for the defect's structures."]}}